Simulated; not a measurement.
{"formula": "TbMg3", "space_group": "Fm-3m", "property": "plasma frequency and Fermi velocity", "method": {"name": "r²SCAN", "program": "Our DFT code and BoltzTraP2 26.3.1", "known_error": "In our tests on 28 metals, its plasma frequencies missed the measured ones by 13% in the median and were mostly too high, most of all in the magnets Fe and FeSn, at 1.7 and 2.6 times the measured."}, "notes": ["BoltzTraP2 interpolated the bands from 195 irreducible k-points. The sums over the Fermi surface are at 300 K, without spin–orbit coupling. The plasma frequency is Drude's, unscreened. All electrons are taken to have one mean free path λ, which isn't calculated. Correlations that make electrons heavier are left out.", "The remaining notes are on the crystal's structure and ground state.", "Tb is calculated as trivalent, with its 4f electrons held in the core, so their moment and levels are left out. Its PAW file is pslibrary's, regenerated with an added f projector that was set by agreement with VASP."], "caution": "The crystal's structure or ground state is in some doubt; see the notes after the results.", "structure": {"cell": {"a": 7.304}, "sites": [["Tb", "4a", 0, 0, 0], ["Mg", "4b", 0.5, 0.5, 0.5], ["Mg", "8c", 0.25, 0.25, 0.25]], "relaxed_in": "r²SCAN", "starting_structure": "a measured one from the Crystallography Open Database"}, "values": {"plasma_frequency_eV": 4.66, "rms_fermi_velocity_1e5_m_per_s": 6.69, "resistivity_times_mean_free_path_1e-16_ohm_m2": 15.3}, "ground_state": {"method": "r²SCAN", "program": "our DFT code", "energy_above_hull_meV_per_atom": 0, "magnetic_order_without_4f_moments": "none"}, "notes_on_the_results": {"notes": ["The remaining notes are on the crystal's structure and ground state.", "Only estimates put some other structures of this formula higher, so one may still be lower. They rest partly on a stored DFT result in VASP's r²SCAN, shifted by a fit to the scale of our DFT code's r²SCAN, and partly on a structure that a learned potential relaxed, and DFT didn't."]}, "run_times": {"this_property": ["Our DFT code, r²SCAN single point with band energies, 5 runs (4 atoms, 8×8×8 k-mesh): from 6 s (bands at 84 k-points) to 12 s (bands at 195 k-points) on 4 vCPUs (AMD EPYC), summing to 48 s.", "BoltzTraP2, band interpolation and Boltzmann transport, 3 runs (4 atoms, 3 bands): from 8 s (84 irreducible k-points) to 9 s (35 irreducible k-points) on 4 vCPUs (Intel Xeon), summing to 25 s.", "Together these used 4.9 vCPU-minutes."]}}